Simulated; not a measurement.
{"formula": "SrMgPd", "space_group": "Pnma", "property": "electric field gradients and quadrupole couplings", "method": {"name": "r²SCAN", "program": "our DFT code", "known_error": "In our tests on 74 crystals, 83 quadrupole couplings of various elements lay typically 10% from the measured ones, and within 25% four times in five, though small ones can be far off."}, "notes": ["The gradients are for atoms at rest. Vzz is the tensor's principal value of largest size. A coupling is the size of eQVzz/h, for the isotope's tabulated quadrupole moment Q (Stone, IAEA, INDC(NDS)-0833, 2021).", "The gradient at Pd is what is left of large parts that cancel. In our repeats of gradients over 0.3 × 10²¹ V/m² that passed our other checks, our DFT code's and VASP's sizes differed by over a quarter at 3 of 36 sites of Pd and 12 of 55 of Pt."], "caution": "Some of these results are doubtful; see the notes after them.", "values": {"sites": {"Sr": {"Vzz_1e21_V_per_m2": 2.99, "asymmetry": 0.03, "isotope": "87Sr", "quadrupole_coupling_size_MHz": 22.0, "highest_NQR_line_MHz": 3.67}, "Mg": {"Vzz_1e21_V_per_m2": 0.08, "asymmetry": 0.31, "Vzz_axis": "towards a neighbouring Pd", "isotope": "25Mg", "quadrupole_coupling_size_MHz": 0.37, "highest_NQR_line_MHz": 0.109}, "Pd": {"Vzz_1e21_V_per_m2": -5.42, "asymmetry": 0.58, "isotope": "105Pd", "quadrupole_coupling_size_MHz": 86.6, "highest_NQR_line_MHz": 24.5}}}, "structure": {"cell": {"a": 7.646, "b": 4.453, "c": 8.794}, "sites": [["Sr", "4c", 0.0292, 0.25, 0.1782], ["Mg", "4c", 0.135, 0.25, 0.5593], ["Pd", "4c", 0.2797, 0.25, 0.8814]], "relaxed_in": "r²SCAN", "starting_structure": "a calculated one from the Materials Cloud three-dimensional crystals database, as copied in the data set Massive Atomic Diversity"}, "ground_state": {"method": "r²SCAN", "program": "our DFT code", "energy_above_hull_meV_per_atom": 0, "magnetic_order": "none"}, "notes_on_the_results": {"notes": ["At Mg, a coarser mesh of k-points changes the gradient by 20%.", "At Sr and Pd, a coarser mesh of k-points may change the gradient by up to a quarter, or by 0.04 × 10²¹ V/m² where it is small."]}, "run_times": {"this_property": ["Our DFT code, r²SCAN single point with electric field gradients, 2 runs (12 atoms): 10 s (320 k-points) and 15 s (600 k-points) on 16 vCPUs (AMD EPYC)."]}}